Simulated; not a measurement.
{"formula": "Ag5ZnGa4", "space_group": "C2/m", "property": "Bader charges", "method": {"name": "r²SCAN, with Bader's analysis of the density", "program": "our DFT code", "known_error": "In our tests on over 100 crystals, our DFT code's and VASP's mean charges of an element differed by 0.01 e in the median, and by about 0.3 e at most, in perchlorates, where our DFT code's match a calculation with all the electrons."}, "notes": ["Sites are numbered by element in the order of the structure's list, and are given only where an element's atoms differ by 0.05 e or more.", "A Bader charge is not an oxidation state: in a salt it's usually smaller, and in an alloy it also counts how the atoms share the space.", "Our own script averages the atoms' charges, and gives any maximum of the density on a bond between two like atoms of a non-metal or metalloid to those atoms.", "Electrons between the atoms, as in an electride, count as an atom's unless the density has a maximum there."], "values": {"mean_charges_e": {"Ag": -0.12, "Zn": 0.15, "Ga": 0.11}, "charges_of_unlike_sites_e": {"Ag1": -0.16, "Ag2": -0.07, "Ag3": -0.14}, "mean_basin_volumes_Å3": {"Ag": 18.8, "Zn": 13.7, "Ga": 16.8}}, "structure": {"cell": {"a": 13.423, "b": 3.004, "c": 8.695, "beta": 90.14}, "sites": [["Ag", "2a", 0, 0, 0], ["Ag", "4i", 0.3232, 0, 0.0807], ["Ag", "4i", 0.3315, 0, 0.4411], ["Zn", "2c", 0, 0, 0.5], ["Ga", "4i", 0.165, 0, 0.2602], ["Ga", "4i", 0.492, 0, 0.2533]], "relaxed_in": "r²SCAN", "starting_structure": "a calculated one from the Alexandria database"}, "ground_state": {"method": "r²SCAN", "program": "our DFT code", "energy_above_hull_meV_per_atom": 96, "magnetic_order": "none"}, "run_times": {"this_property": ["Our DFT code, r²SCAN single point with Bader charges (10 atoms, 540 k-points): 27 s on 16 vCPUs (Intel Xeon)."]}}